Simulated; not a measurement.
{"formula": "Cu5Al", "space_group": "P-62m", "property": "orbital make-up of the electronic states", "method": {"name": "r²SCAN, with Löwdin's projections of the states", "program": "our DFT code", "known_error": "In our tests on 61 crystals, our DFT code and VASP agreed within 0.05 eV on a centre and 1 point on a share nine times in ten, but another choice of orbitals often changes a share by 10 to 60% of itself, and typically moves a centre by 0.1 eV, or by 0.3 for an early metal's d and 0.7 for a metal's p."}, "notes": ["Our DFT code projects the states on free atoms' orbitals, made orthogonal by Löwdin's method, and our own script averages over energy, so counts and shares are approximate.", "A shell's centre is the mean energy of the middle 80% of its filled states, over all its element's atoms, and its marks are the means around their 10% and 90% points. Its count includes its share of the bonds, so a formally empty shell has one too.", "Energies are from the Fermi level, and states are counted down to −12 eV, or −17 for Al 3p. A shell may have gaps between its marks, so its centre is a mean and needn't be a level. Weight in a distant band can pull a mark far out, and the centre too.", "Densities of states are of both spins, and are converged to about 5%, except beside narrow peaks and in dips. Those at the Fermi level are averaged over about 0.1 eV, so beside a steep edge they take in its tail."], "caution": "Some of these results are doubtful; see the notes after them.", "values": {"filled_shells": {"Cu 3d": {"electrons_per_atom": 9.8, "centre_eV": -3.34, "lower_mark_eV": -4.8, "upper_mark_eV": -2.1}, "Al 3p": {"electrons_per_atom": 2.9, "centre_eV": -4.02, "lower_mark_eV": -7.3, "upper_mark_eV": -0.7}}, "states_at_the_fermi_level_per_eV_per_atom": 0.27, "mean_states_per_eV_per_atom_in_ranges_from_the_fermi_level": {"−1.5 to 0 eV": 0.35, "−0.3 to 0 eV": 0.28, "0 to 0.3 eV": 0.27, "0 to 1.5 eV": 0.26}, "shares_at_the_fermi_level_percent": {"Cu 3d": 27, "Al 3p": 26, "the rest": 47}, "states_at_the_fermi_level_per_eV_per_atom_of_its_element": {"Cu 3d": 0.086, "Al 3p": 0.41}}, "structure": {"cell": {"a": 4.433, "c": 4.176}, "sites": [["Cu", "2c", "1/3", "2/3", 0], ["Cu", "3g", 0.3351, 0, 0.5], ["Al", "1a", 0, 0, 0]], "relaxed_in": "r²SCAN", "starting_structure": "a calculated one from the Alexandria database"}, "ground_state": {"method": "r²SCAN", "program": "our DFT code", "energy_above_hull_meV_per_atom": 0, "magnetic_order": "none"}, "notes_on_the_results": {"notes": ["Within 1.5 eV of the Fermi level the density of states, per eV and atom and averaged over about 0.1 eV, is highest (0.49) at the lower end of that range. Within 1.5 eV of the Fermi level it is lowest (0.23) at the upper end of that range.", "The rest of the states lies in shells that aren't named, such as most elements' outer s, or in no orbital, as between the atoms. At the Fermi level it is so large that the named shells are a poor description. Most metals' empty p shells aren't projected on, so their neighbours' counts and shares take in part of that weight."]}, "run_times": {"this_property": ["Our DFT code, r²SCAN single point with density of states (6 atoms, 9×9×9 k-mesh, 4,624-point k-mesh for the density of states): 38 s on 4 vCPUs (AMD EPYC)."]}}